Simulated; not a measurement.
{"formula": "RbAgBiBr6", "space_group": "C2", "property": "relaxed structure and formation energy", "method": {"name": "r²SCAN+rVV10", "program": "dft"}, "notes": ["The values with spin–orbit coupling rest on a further run, with no atom moved and the spins started along c. All the others leave it out. In our tests on four compounds of Pb, formation energies lay 0.12 eV per atom below measured enthalpies on average without the coupling, and 0.03 below with it.", "The hull is built from a list of measured and predicted phases of these elements, in the same method. Most of those were relaxed by a learned potential and then loosely by DFT, which in a few left the potential's cell as it was.", "In our tests the cohesive energies of 22 transition metals missed by 0.4 eV per atom on average, and a compound carries its elements' errors in proportion.", "Without spin–orbit coupling, which lowers free atoms of Tl, Pb, Bi and Po, the cohesive energy is too high.", "A label such as Br1 counts that element's sites, in the structure's order.", "The formation energy is relative to bcc Rb, fcc Ag, rhombohedral Bi and solid Br₂.", "Our list of phases has no other structure of this formula, so none was compared.", "Its gap is called direct or indirect in the zone of the magnetic cell, which is twice as large as the crystal's primitive cell and folds its bands.", "Without a U, the gap in r²SCAN+rVV10 of a compound with moments on an open d shell can be several times too narrow.", "r²SCAN+rVV10 can choose the wrong magnetic order, or give one to a crystal that really has none."], "values": {"formation_energy_eV_per_atom": -0.881, "energy_above_hull_meV_per_atom": 61, "cohesive_energy_eV_per_atom": 2.6, "band_gap_eV": 0.46, "gap_is_direct": false, "least_direct_gap_eV": 0.56, "density_g_per_cm3": 4.47, "volume_Å3_per_atom": 36.41, "magnetic_order": "antiferromagnetic", "kind_of_order_is_decided_in_this_method": true, "net_moment_μB_per_formula_unit": 0.0, "formation_energy_with_spin_orbit_eV_per_atom": -0.839, "band_gap_with_spin_orbit_eV": 0.41, "dimensions_of_bonding": 3, "is_polar": true, "nearest_neighbours_Å": {"Ag–Br": 2.6, "Bi–Br": 2.77, "Rb–Br": 3.36}, "neighbours": {"Rb": "6 Br (2 at 3.36 and 4 at 3.38 Å) [RbBr₆ octahedron, angles 80 to 104°]", "Ag": "6 Br (2 at 2.60, 2 at 2.63 and 2 at 3.12 Å) [AgBr₆ octahedron, uneven bonds, angles 83 to 103°]", "Bi": "6 Br (2 at 2.77, 2 at 2.90 and 2 at 2.96 Å) [BiBr₆ octahedron, angles 77 to 106°]", "Br1": "1 Ag at 2.60 Å, 1 Bi at 2.96 Å (Ag–Br–Bi 96°) and 1 Rb at 3.36 Å", "Br2": "1 Bi at 2.77 Å, 1 Ag at 3.12 Å and 1 Rb at 3.38 Å", "Br3": "1 Ag at 2.63 Å, 1 Bi at 2.90 Å (Ag–Br–Bi 100°) and 1 Rb at 3.38 Å"}, "lowest_mixture_of_other_formulas": [{"formula": "RbAgBr3", "space_group": "Pm-3m", "share_of_atoms": 0.556, "formation_energy_eV_per_atom": -1.045, "structure_is_by_analogy": true}, {"formula": "BiBr3", "space_group": "C2/m", "share_of_atoms": 0.444, "formation_energy_eV_per_atom": -0.814, "structure_is_from": "the Materials Project"}], "energy_above_that_mixture_meV_per_atom": 61}, "structure": {"cell": {"a": 7.575, "b": 12.142, "c": 7.152, "beta": 94.93}, "sites": [["Rb", "2a", 0, 0, 0], ["Ag", "2b", 0, 0.3201, 0.5], ["Bi", "2b", 0, 0.6626, 0.5], ["Br", "4c", 0.113, 0.4717, 0.7387], ["Br", "4c", 0.1874, 0.7994, 0.755], ["Br", "4c", 0.184, 0.1715, 0.7003]], "relaxed_in": "r²SCAN+rVV10", "before_relaxation": {"source": "a calculated one from the Alexandria database", "space_group": "C2", "cell": {"a": 7.726, "b": 12.412, "c": 7.597, "beta": 94.51}, "sites": [["Rb", "2a", 0, 0, 0], ["Ag", "2b", 0, 0.3241, 0.5], ["Bi", "2b", 0, 0.666, 0.5], ["Br", "4c", 0.1126, 0.4761, 0.7244], ["Br", "4c", 0.178, 0.8019, 0.743], ["Br", "4c", 0.1832, 0.1761, 0.6883]]}}, "notes_on_the_results": {"notes": ["DFT reaches this structure both by itself and after a learned potential has taken the relaxation's first steps. No distortion of lower symmetry was looked for, except any that an order of spins or orbitals brings, so the crystal may be unstable against one.", "Through its 6 Br, Ag shares edges with 3 Bi. Through its 6 Br, Bi shares edges with 3 Ag. That count leaves out Rb.", "Spin–orbit coupling changes the gap by at most a third, and on average narrows the direct gaps by under a third of the least one, so the bands are taken not to be inverted by it."], "on_the_method": {"known_error": "On compounds with a large volume per atom in our tests, it missed measured formation enthalpies by 0.06 eV per atom and volumes by 1.7% on average. Its competing phases and elements may have used any of our builds. Put on one zero, their energies agreed within 0.13 meV per atom in nine of ten, but about one magnetic run in fifty ended in another state."}}, "run_times": {"relaxation_and_ground_state": ["The learned potential PET-MAD, first guess at the structure, which DFT may not use (9 atoms): 9 s on 4 vCPUs (AMD EPYC).", "r²SCAN+rVV10 single point, 4 runs (9 atoms): from 13 s (60 k-points, light settings) to 24 s (60 k-points, spin-polarised, light settings) on 4 vCPUs (Intel Xeon), summing to 85 s.", "r²SCAN+rVV10 single point, 8 runs (spin-polarised): from 6 s (9 atoms, 4×4×4 k-mesh, light settings) to 25 s (18 atoms, 32 k-points, light settings) on 16 vCPUs, summing to 1.9 min.", "r²SCAN+rVV10 relaxation, 5 runs (spin-polarised): from 22 s (9 atoms, 30 k-points, 7 steps) to 42 s (18 atoms, 75 k-points, 2 steps) on 16 vCPUs (Intel Xeon), summing to 2.5 min.", "r²SCAN+rVV10 single point with band energies, 3 runs (18 atoms, spin-polarised): from 24 s (24 k-points, bands at 12 k-points) to 1.8 min (75 k-points, bands at 61 k-points) on 16 vCPUs, summing to 3.6 min.", "r²SCAN+rVV10+SOC single point with band energies, 2 runs (18 atoms, 24 k-points): 42 s (with a search for the band edges over many further k-points) and 78 s (bands at 12 k-points) on 16 vCPUs (Intel Xeon).", "Together these used 2.8 vCPU-hours."]}}